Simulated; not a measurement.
{"formula": "LaInO3", "space_group": "Pnma", "property": "relaxed structure and ground state", "method": {"name": "r²SCANh", "program": "dft", "in_general": "The crystal is relaxed with density functional theory in a plane-wave PAW code, using r²SCANh, a hybrid of r²SCAN with a tenth of exact exchange, with spin. DFT starts from a learned potential's guess (PET-MAD or PET-OMat) where that lies near the starting structure, and from the starting structure too where the guess goes far. A few collinear magnetic orders are tried wherever a moment survives, and the relaxation keeps the starting symmetry unless such an order lowers it. All this is at 0 K, for perfectly ordered crystals, without zero-point energy, spin–orbit coupling, a Hubbard U or long-range dispersion forces. Here r²SCAN relaxes each crystal first and searches its magnetic orders. r²SCANh then relaxes it again on a coarser k-mesh, and its energy is corrected to the usual mesh by the change that r²SCAN shows between the two. That leaves an error of about 2 meV per atom in an insulator, and up to 20 in a metal. Where both functionals give a crystal no moments and a gap of over 0.15 eV, and r²SCAN shows that the coarser mesh displaces its structure, that is corrected in the same way."}, "values": {"volume_Å3_per_atom": 13.97, "density_g_per_cm3": 7.17, "formation_energy_eV_per_atom": -2.818, "band_gap_eV": 4.33, "least_direct_gap_eV": 4.33, "magnetic_order": "none"}, "structure": {"cell": {"a": 5.934, "b": 8.228, "c": 5.721}, "sites": [["La", "4c", 0.0533, 0.25, 0.4846], ["In", "4a", 0, 0, 0], ["O", "4c", 0.4558, 0.25, 0.6122], ["O", "8d", 0.1986, 0.5593, 0.6965]], "relaxed_in": "r²SCANh", "starting_structure": "a measured one from the Crystallography Open Database", "before_relaxation": {"space_group": "Pnma", "cell": {"a": 5.94, "b": 8.216, "c": 5.723}, "sites": [["La", "4c", 0.0551, 0.25, 0.4831], ["In", "4a", 0, 0, 0], ["O", "4c", 0.471, 0.25, 0.615], ["O", "8d", 0.209, 0.5623, 0.692]]}}, "measured": ["Measured at 295 K: a = 5.940 Å, b = 8.216 Å and c = 5.723 Å (Park et al., Acta Crystallographica C, 2003; COD 2013696). The relaxed volume is the same. In the measured cell, the relaxed fractional coordinates put every atom within 0.10 Å of its measured place."], "notes_on_the_results": {"notes": ["Relaxed LaInO₃: space group Pnma, 20 atoms in the primitive cell, 13.97 Å³ per atom, 7.17 g/cm³", "Neighbours: La has 8 O at 2.38 to 2.95 Å [1 more O at 3.46 Å]. In has 6 O (2 at 2.15 and 4 at 2.17 Å) [InO₆ octahedron]. O1 has 2 In at 2.17 Å and 2 La at 2.38 and 2.50 Å. O2 has 2 In at 2.15 and 2.17 Å (145° apart) and 3 La (1 at 2.40, 1 at 2.71 and 1 at 2.95 Å). The shortest La–In distance is 3.36 Å.", "Formation energy: −2.818 eV per atom, from double hcp La (space group P6_3/mmc), tetragonal In (space group I4/mmm) and O₂ molecules.", "Magnetism: no moments.", "r²SCAN had relaxed the crystal to 14.08 Å³ per atom.", "Band gap (r²SCANh): 4.33 eV, direct, at Γ. On this structure r²SCAN's gap is 3.55 eV, and direct."]}, "run_times": {"this_calculation": ["r²SCAN single point, 2 runs (20 atoms): 3 s (36 k-points, spin-polarised) and 3 s (150 k-points) on one H100 GPU.", "r²SCAN single point, 2 runs (20 atoms): 7 s (18 k-points) and 24 s (150 k-points) on 4 vCPUs (Intel Xeon 6975P-C).", "r²SCAN relaxation (20 atoms, 36 k-points, 6 steps): 4 s on one H100 GPU.", "r²SCANh relaxation (20 atoms, 18 k-points, 5 steps): 5 s on one H100 GPU.", "r²SCAN single point with band energies, 2 runs (20 atoms, 36 k-points): 8 s (bands at 4 k-points) and 33 s (bands at 72 k-points) on 4 vCPUs (Intel Xeon 6975P-C).", "r²SCANh single point with band energies (20 atoms, 24 k-points, bands at 2 k-points): 24 s on 16 vCPUs (AMD EPYC).", "Together these used 11 vCPU-minutes and 15 s of an H100."]}}